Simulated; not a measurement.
{"formula": "Ca10(PO4)6Se", "space_group": "P-3", "property": "dielectric response", "method": {"name": "r²SCAN perturbation theory, at 0 K", "program": "dft", "known_error": "In our tests against measurements, in r²SCAN, electronic permittivities of main-group and closed-shell compounds were typically 4% too high (65 crystals), and static ones under 20 were 4% off (85, mostly measured at room temperature)."}, "notes": ["The indices and the reflectance, at normal incidence, hold well below the gap and above the vibrations, and the polarisability is by Clausius and Mossotti's relation. A single permittivity is a mean over directions, and the single index and the reflectance follow from the mean electronic permittivity. The principal indices are listed lowest first, and the birefringence is their spread.", "Tensors have x along a and y in the plane of a and b, and a Born tensor is that of the atom at its site's listed position, with a row for each direction of the field. An element's sites are numbered in the structure's order.", "The listed frequencies are harmonic, at Γ and transverse, with each degenerate set given once. Stability away from Γ wasn't calculated.", "The remaining notes are on the crystal's structure and ground state.", "The gap in r²SCAN is typically 20 to 30% too narrow, by our tests."], "structure": {"cell": {"a": 9.497, "c": 6.827}, "sites": [["Ca", "2d", "1/3", "2/3", 0.0124], ["Ca", "2d", "1/3", "2/3", 0.5204], ["Ca", "6g", 0.0128, 0.2626, 0.7496], ["P", "6g", 0.029, 0.4002, 0.2511], ["O", "6g", 0.0704, 0.3069, 0.4043], ["O", "6g", 0.0993, 0.3902, 0.0525], ["O", "6g", 0.1159, 0.5838, 0.302], ["O", "6g", 0.1569, 0.6734, 0.7551], ["Se", "1a", 0, 0, 0]], "relaxed_in": "r²SCAN", "starting_structure": "a measured one from the Crystallography Open Database"}, "values": {"static_permittivity": 13.6, "electronic_permittivity": 2.98, "ionic_permittivity": 10.6, "refractive_index": 1.73, "principal_refractive_indices": [1.721, 1.727, 1.727], "birefringence": 0.006, "reflectance_below_the_gap": 0.071, "electronic_polarisability_Å3_per_formula_unit": 50.6, "static_permittivity_tensor": [[16.1, 0, 0], [0, 16.1, 0], [0, 0, 8.67]], "electronic_permittivity_tensor": [[2.98, 0, 0], [0, 2.98, 0], [0, 0, 2.96]], "born_charges_e": [{"site": "Ca1", "mean": 2.45, "tensor": [[2.54, -0.06, 0], [0.06, 2.54, 0], [0, 0, 2.27]]}, {"site": "Ca2", "mean": 2.49, "tensor": [[2.42, -0.1, 0], [0.1, 2.42, 0], [0, 0, 2.65]]}, {"site": "Ca3", "mean": 2.44, "tensor": [[2.44, 0.05, 0.24], [-0.03, 2.32, -0.22], [0.21, -0.15, 2.55]]}, {"site": "P", "mean": 3.36, "tensor": [[3.47, 0.1, -0.08], [-0.01, 3.44, 0.09], [-0.13, -0.08, 3.19]]}, {"site": "O1", "mean": -1.78, "tensor": [[-1.71, 0.26, -0.26], [0.3, -1.54, 0.29], [-0.19, 0.25, -2.08]]}, {"site": "O2", "mean": -1.77, "tensor": [[-1.48, 0.02, 0.35], [0.07, -1.66, -0.22], [0.38, -0.13, -2.16]]}, {"site": "O3", "mean": -1.8, "tensor": [[-1.56, 0.06, -0.04], [0.08, -2.44, -0.25], [-0.1, -0.22, -1.39]]}, {"site": "O4", "mean": -1.82, "tensor": [[-2.51, -0.37, 0.04], [-0.39, -1.52, -0.02], [0.05, 0.01, -1.42]]}, {"site": "Se", "mean": -1.73, "tensor": [[-1.66, 0.04, 0], [-0.04, -1.66, 0], [0, 0, -1.86]]}], "infrared_active_frequencies_cm-1": [61, 102, 110, 125, 135, 144, 151, 168, 175, 177, 194, 200, 213, 214, 241, 243, 257, 261, 269, 284, 289, 326, 435, 450, 455, 476, 554, 557, 568, 570, 591, 606, 946, 949, 1012, 1013, 1034, 1051, 1066, 1128], "permittivity_that_each_adds": [4.18, 0.84, 0.03, 0.19, 0.16, 0.65, 0.03, 0.24, 0.5, 0.01, 0.16, 0.15, 0.17, 0.75, 0.54, 0.04, 0.26, 0.08, 0.13, 0.66, 0.01, 0.06, 0.0, 0.01, 0.0, 0.0, 0.01, 0.13, 0.1, 0.0, 0.06, 0.0, 0.01, 0.01, 0.23, 0.05, 0.08, 0.08, 0.01, 0.01], "other_optical_frequencies_cm-1": [72, 88, 112, 138, 141, 147, 150, 162, 164, 187, 203, 204, 220, 223, 243, 244, 251, 262, 272, 290, 300, 314, 427, 431, 445, 446, 571, 581, 583, 587, 601, 607, 950, 950, 1012, 1024, 1032, 1061, 1062, 1071], "highest_polar_longitudinal_frequency_cm-1": 1140}, "ground_state": {"method": "r²SCAN", "program": "dft", "energy_above_hull_meV_per_atom": 0, "magnetic_order": "none"}, "notes_on_the_results": {"notes": ["Of the 10.6 that the ions add to the mean permittivity, 4.18 comes from the vibration at 61 cm⁻¹ (kinetic energy 56% O and 32% Ca). The polar vibrations' mean frequency, weighted by what each adds and taken over inverse squares, is 89 cm⁻¹.", "The lowest optical vibration's kinetic energy is 56% O and 32% Ca, and the highest one's 56% O and 43% P.", "The structure's symmetry forbids piezoelectricity."]}, "run_times": {"this_property": ["r²SCAN DFPT Γ-point phonons, permittivity and Born charges with their ground state (41 atoms, 24 k-points, further k-points of its own for the field's response): 2.8 min on 16 vCPUs (AMD EPYC)."]}}